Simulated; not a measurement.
{"formula": "Ag2HgSiSeS3", "space_group": "Cm", "property": "large polarons", "method": {"name": "r²SCAN, by Fröhlich's model and Feynman's solution of it, from the band masses, the Born charges and the vibrations at Γ", "program": "dft", "known_error": "In our tests on six simple semiconductors and halides, the electrons' coupling lay within 20% of the value that follows from measurements in five (listed by Devreese, arXiv:cond-mat/0004497) and was half of it in CuCl (whose measured phonon we took from memory), and holes, edges of d or f bands and compounds of Pb, Bi or Po weren't tested."}, "notes": ["Spin–orbit coupling is left out. Where an edge is made of the levels of Hg or Se, other than s levels, it can change that carrier's mass severalfold, and the other values change with the mass.", "Masses are in electron masses, at the polar phonons' energy from each band edge, and α is the Fröhlich coupling. The model leaves out short-range forces, which can trap a carrier whatever its α.", "Here k is in the reciprocal vectors of the cell that is given.", "The remaining notes are on the crystal's structure and ground state.", "r²SCAN puts Cu's and Ag's filled d levels too high, so such a compound's gap is typically 0.6 to 1.1 eV too narrow, and can close."], "caution": "Some of these results are doubtful; see the notes after them.", "values": {"electron_frohlich_coupling": null, "electron_polaron_binding_meV": null, "electron_polaron_mass_m_e": null, "hole_frohlich_coupling": null, "hole_polaron_binding_meV": null, "hole_polaron_mass_m_e": null, "mean_longitudinal_polar_phonon_meV": null}, "structure": {"cell": {"a": 8.042, "b": 7.894, "c": 7.048, "beta": 124.17}, "sites": [["Ag", "4b", 0, 0.2235, 0], ["Hg", "2a", 0.4658, 0, 0.4936], ["Si", "2a", 0.9671, 0, 0.4786], ["Se", "2a", 0.3106, 0, 0.7364], ["S", "2a", 0.8572, 0, 0.6923], ["S", "4b", 0.3718, 0.2835, 0.2588]], "relaxed_in": "r²SCAN", "starting_structure": "a calculated one from the Open Quantum Materials Database"}, "ground_state": {"method": "r²SCAN", "program": "dft", "energy_above_hull_meV_per_atom": 29, "magnetic_order": "none"}, "notes_on_the_results": {"notes": ["A polar vibration is so soft that the coupling depends on small errors in the forces. The lowest polar one lies at 20 cm⁻¹, and its kinetic energy is 50% Hg and 39% Ag. Adding (2.5 meV)² to the square of each vibration's energy changes the coupling by more than our limit of 8%.", "ε∞ is 7.26 and ε₀ is 13.8, and 1/ε∞ − 1/ε₀, as a mean over directions, is 0.0640. The longitudinal polar modes that screen most lie between 3 and 63 meV. One mean stands for them only roughly. Of all this, only ε∞ counts as a value.", "Electrons, at Γ: the conductivity mass is 0.18, and α uses ⟨√m⟩² = 0.18. Summed over the polar modes, α is 0.87, and with a mean phonon of 17 meV the length √(ħ/2mω) is 35.8 Å. The polaron is bound by 14.6 meV, and its mass is 0.21. None of these numbers for the electrons counts as a value, since they rest on that soft vibration.", "Holes, at a point near k = (0.93, 0, −0.3): the conductivity mass is 0.97, and α uses ⟨√m⟩² = 1.2. Summed over the polar modes, α is 2.13, and with a mean phonon of 17 meV the length √(ħ/2mω) is 14.0 Å. The polaron is bound by 36.9 meV, and its mass is 1.7. With the band's anisotropy, the coupling is taken to add to the polaron's mass as α = 2.74 would in a round band. By direction and band, the masses run from about 0.55 to 4.8 or more, so one mass stands for them only roughly. At 0.36 Å⁻¹ from this edge the band is still within 0.04 eV of it, where even the heaviest fitted mass would put it 0.10 eV away. So these carriers are heavier along that way than the model takes them to be, and their values are rough. None of these numbers for the holes counts as a value, since they rest on that soft vibration.", "With so narrow a calculated gap, ε∞ and a light band's mass can be far off, and the polarons' values with them."]}, "run_times": {"this_property": ["r²SCAN DFPT Γ-point phonons, permittivity and Born charges with their ground state (8 atoms, 128 k-points, 432-point k-mesh for the density and further k-points of its own for the field's response): 2.3 min on 16 vCPUs (AMD EPYC).", "r²SCAN DFPT Γ-point phonons with their ground state (8 atoms, 480 k-points): 1.9 min on 16 vCPUs (AMD EPYC).", "r²SCAN single point with band energies, 2 runs (8 atoms, 128 k-points): 18 s (bands at 1 k-point) and 35 s (bands at 105 k-points) on 4 vCPUs (AMD EPYC).", "r²SCAN single point with band energies (8 atoms, 128 k-points, bands at 197 k-points): 14 s on 16 vCPUs (AMD EPYC).", "Together these used 75 vCPU-minutes."]}}